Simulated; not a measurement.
{"fragment": "Ni(dmap)", "formula": "NiC5H12NO", "abbreviations": {"dmap": "1-dimethylamino-2-propoxide, C5H12NO"}, "face": "NiAl(100)", "about": "Part of a network of reactions for the thermal atomic layer deposition of NiAl on itself. The slab was cut from the crystal at rev-vdW-DF2's lattice (a = 2.881 Å), and is 8.6 Å thick, with its lowest 57% of atoms held and Al outermost. In rev-vdW-DF2 its surface energy is 26% above that of the lowest face that was tried, (110), at chemical potentials midway between those of the film's equilibria with its two neighbouring solids. In rev-vdW-DF2's tests of this slab with Cl, CO and an adatom, a finer k-mesh than the energies' moved an energy of adsorption by up to 0.02 eV (1.4%), a wider cell (where the site was the same) by 0.007 eV (0.4%), and more held layers by 0.03 eV (1.9%), where the percentages are of those energies' mean size.", "method": "Plane-wave PAW DFT. rev-vdW-DF2 made the structures and vibrations, from starts that learned potentials proposed, and r²SCAN+rVV10, optB88-vdW and RPBE are single points on those structures. optB88-vdW is close kin to rev-vdW-DF2, so their agreement shows little, and RPBE has no dispersion, so it binds large fragments too weakly. A star marks what is adsorbed. Each fragment is alone in its cell on a clean face, where a film that grows is crowded and rough. Energies are electronic, with no zero-point energy unless they say so. The slab is Al48Ni36, with its lowest 48 atoms held, in a cell of 1.00 nm² by 27.5 Å, with a dipole correction. Its k-mesh is 2×2 shifted for structures and 3×3 shifted for energies, which are extrapolated from a Gaussian smearing of 0.2 eV. Each energy had a search for lower electronic states. rev-vdW-DF2's also tested for a magnet, and the other methods have spin only where it found one. Free molecules and solids were relaxed in rev-vdW-DF2 too, in cells and meshes of their own, and each method has one cutoff for them and the slab. Atoms count as bonded within 1.22 times the sum of their covalent radii plus 0.1 Å, and hollows of different stacking aren't told apart. Wavenumbers are with the slab held still, so by the reduced mass the stretch of a bond to one of its atoms is too low, by up to about half where that atom is much the lighter.", "search": "The learned potential PET-MAD relaxed 112 starts, which were made by docking it at random sites. It then tried 96 changes to the lowest. Another learned potential relaxed 144 more starts. DFT relaxed 5 of the proposed structures.", "known_errors": ["Against 9 binding energies of H, O and small molecules on Ru, Rh and Ir, derived from measurements, the mean absolute error was 0.33 eV (29% of the mean size) in rev-vdW-DF2, 0.49 (43%) in r²SCAN+rVV10, 0.33 (29%) in optB88-vdW and 0.29 (25%) in RPBE. In rev-vdW-DF2, all of them were too strong. RPBE's error is mostly that of NH₃ and two alkanes, which it binds too weakly or not at all. In rev-vdW-DF2, 7 differences between them of over 0.2 eV (0.61 on average) were 25% off, and 100% had the right sign. So rev-vdW-DF2 missed our pass mark (0.2 eV and 25%, with differences under 50% off and 85% right in sign). Trends between faces are barely tested. No measured case had a halogen, a precursor or a large ligand, or was on Mo or a compound.", "In all 26 whole reactions that were checked against tabulated enthalpies (of metal halides, carbonyls and RuO₄), all four methods put the way from the gaseous precursor to the film too far uphill, by a mean 1.6 to 1.9 eV a molecule (47% to 57% of the mean size). Their spread doesn't show this error, and how it's shared among the steps is unknown.", "A random 75 early fragments were searched again, about three times as hard and from another seed. In rev-vdW-DF2 that found a state over 0.1 eV lower (3% of a mean formation energy) in 6 of them, by at most 0.8 eV. The larger ones among them had had about 50 to 65 starts on PET-MAD, where later ones have 112."], "formation_energy_eV": {"reaction": "Ni(solid) + 5 CH4(g) + H2O(g) + NH3(g) → Ni(dmap)* + 6.5 H2(g)", "rev-vdW-DF2": 1.44, "r²SCAN+rVV10": 1.95, "optB88-vdW": 1.2, "RPBE": 3.73, "range": "2.53 eV, 122% of their mean size (0.75 eV without RPBE)", "signs": "agree"}, "in_rev-vdW-DF2": {"bonded": "Ni to 4 Al and 1 Ni; O to 2 Al", "bonds_to_the_slab_Å": {"Ni1–Al(s)": [2.36, 2.38, 2.38, 2.39], "Ni1–Ni(s)": [2.63], "O8–Al(s)": [1.9, 1.97]}, "own_bonds_Å": {"C2–C6": 1.52, "C6–O8": 1.44, "C6–C9": 1.53, "Ni1–N12": 2.02, "C9–N12": 1.49, "N12–C13": 1.49, "N12–C17": 1.49}, "bader_charge_e": -2.35, "bader_charges_e": {"Ni1": -1.46, "C2": 0.02, "C6": 0.47, "O8": -1.43, "C9": 0.29, "N12": -0.92, "C13": 0.29, "C17": 0.29}, "work_function_eV": {"clean": 4.22, "with_it": 2.99}, "d_band_centre_of_the_bonded_atoms_when_clean_eV": -1.98, "largest_move_of_a_slab_atom_Å": 0.15, "wavenumbers_cm-1": "53 61 85 126 149 157 183 203 209 226 239 269 281 284 324 348 420 456 492 531 551 821 845 907 914 974 994 1044 1074 1082 1110 1148 1162 1215 1264 1285 1312 1353 1363 1385 1406 1420 1426 1430 1435 1438 1440 1451 2839 2873 2875 2883 2923 2974 2992 3005 3008 3009 3045 3047", "poses_and_their_eV_above_it_on_the_structures_mesh": [["Ni to 4 Al and 1 Ni; O to 2 Al", 0.0], ["Ni to 4 Al and 1 Ni; O to 2 Al", 0.05], ["Ni to 4 Al and 1 Ni; O to 1 Al", 0.29]], "structure_Å": "Ni1 0.00 0.00 1.25; C2 4.18 -1.29 3.46; H3 3.93 -1.81 4.40; H4 4.74 -0.38 3.69; H5 4.82 -1.96 2.87; C6 2.91 -0.96 2.69; H7 2.35 -1.90 2.48; O8 3.28 -0.38 1.42; C9 2.03 0.02 3.46; H10 2.37 1.04 3.22; H11 2.17 -0.14 4.55; N12 0.56 -0.05 3.18; C13 0.00 -1.28 3.79; H14 -1.08 -1.31 3.58; H15 0.46 -2.17 3.34; H16 0.17 -1.28 4.88; C17 -0.07 1.12 3.84; H18 -1.15 1.09 3.68; H19 0.32 2.05 3.41; H20 0.14 1.10 4.93; Ni(s) -0.03 0.02 -1.38; Al(s) -0.49 2.01 0.08; Al(s) -2.06 -0.36 0.08; Al(s) 0.35 -2.01 0.01; Al(s) 2.03 0.35 0.09; Al(s) 4.30 -1.14 0.01"}, "run_times": ["a search for a fragment's poses with the learned potential PET-MAD (104 atoms): 691 s on 16 vCPUs (AMD EPYC).", "relaxations with a learned potential, and not DFT (104 atoms): 35 s on one shared H100.", "rev-vdW-DF2 relaxation of a slab, 6 runs (84 to 104 atoms): 53 to 812 s each on 16 vCPUs (AMD EPYC, Intel Xeon).", "rev-vdW-DF2 single point on a slab, with a search for lower electronic states, 3 runs (84 to 104 atoms): 37 to 495 s each on 16 vCPUs (AMD EPYC, Intel Xeon).", "r²SCAN+rVV10 single point on a slab, with a search for lower electronic states, 2 runs (84 to 104 atoms): 130 to 196 s each on 16 vCPUs (AMD EPYC).", "optB88-vdW single point on a slab, with a search for lower electronic states, 2 runs (84 to 104 atoms): 52 to 73 s each on 16 vCPUs (AMD EPYC, Intel Xeon).", "RPBE single point on a slab, with a search for lower electronic states, 2 runs (84 to 104 atoms): 44 to 143 s each on 16 vCPUs (Intel Xeon).", "rev-vdW-DF2 force constants of an adsorbate by finite differences in the DFT code, 4 runs (104 atoms): 411 to 587 s each on 16 vCPUs (AMD EPYC, Intel Xeon)."]}